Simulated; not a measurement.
{"material": "amorphous Hf₄₆Si₃₆Zr₁₈ oxide", "nominal_atomic_percent": {"Hf": 15.33, "O": 66.67, "Si": 12.0, "Zr": 6.0}, "how_its_cells_were_made": "The learned potential PET-MAD-S 1.6 cooled 6 melts of about 100 atoms (starting temperature 4100 to 4500 K) at 89 to 99 K/ps, with its pressure corrected to DFT's, to 45% of their starting temperature, and then to 300 K in a few ps. VASP, in r²SCAN+rVV10 without spin, then relaxed each glass's atoms and volume at 0 K. Springs kept the hot anions from pairing. So fast a quench leaves more disorder than a real glass has, and the composition may really crystallise or unmix.", "cell": "Number 2 of 6. One cell's values scatter about the glass's.", "atoms_in_the_cell": {"Hf": 15, "O": 66, "Si": 12, "Zr": 6}, "structure": {"method": "A learned potential's quench, last relaxed in r²SCAN+rVV10 by our DFT code.", "cubic_cell_side_angstrom": 10.708, "positions_angstrom": {"Hf": [[3.05, 5.97, 0.13], [2.0, 9.11, 0.16], [7.05, 4.28, 3.5], [3.48, 3.65, 2.51], [2.08, 4.08, 5.85], [0.9, 1.62, 0.37], [6.37, 9.78, 3.11], [5.29, 3.76, 6.13], [6.8, 0.18, 8.78], [10.18, 9.9, 8.45], [2.21, 8.93, 5.09], [0.09, 5.18, 0.56], [6.29, 2.12, 0.96], [10.28, 7.18, 6.58], [0.57, 7.65, 2.71]], "O": [[9.44, 9.14, 6.51], [3.28, 10.35, 6.15], [7.68, 1.23, 10.4], [3.58, 3.67, 4.53], [4.0, 7.65, 7.69], [7.53, 5.98, 2.6], [5.15, 8.2, 3.12], [3.72, 5.18, 6.63], [6.92, 3.63, 10.12], [9.09, 6.57, 0.54], [10.37, 3.4, 1.4], [1.53, 5.07, 9.67], [8.35, 6.9, 7.3], [5.55, 3.58, 2.38], [9.98, 1.1, 1.46], [0.74, 5.5, 7.09], [3.31, 7.28, 5.18], [5.96, 4.48, 7.83], [2.76, 9.87, 8.81], [1.55, 8.34, 6.98], [2.58, 1.76, 9.57], [6.93, 1.94, 7.68], [2.53, 8.29, 3.06], [5.77, 7.08, 6.1], [8.97, 9.25, 10.14], [9.47, 5.99, 5.11], [2.09, 4.38, 1.19], [9.16, 3.84, 3.65], [2.87, 0.12, 0.74], [9.33, 8.12, 2.66], [1.03, 10.52, 4.29], [1.49, 3.27, 7.69], [7.02, 2.92, 5.28], [4.56, 5.0, 10.06], [3.7, 7.94, 0.83], [5.11, 0.79, 9.81], [5.93, 0.39, 1.73], [1.72, 2.06, 5.47], [7.12, 8.89, 8.55], [4.14, 2.38, 0.86], [9.07, 3.11, 7.15], [0.92, 4.56, 4.41], [10.56, 2.3, 9.65], [2.0, 2.02, 2.74], [7.34, 8.51, 1.42], [4.36, 1.83, 6.56], [2.26, 7.55, 9.5], [5.26, 0.18, 4.45], [7.58, 9.09, 4.73], [10.3, 7.8, 8.6], [5.85, 10.28, 6.93], [0.42, 8.01, 4.74], [3.75, 5.91, 2.24], [0.66, 0.32, 7.28], [0.57, 10.51, 10.13], [6.81, 6.23, 9.66], [10.29, 1.73, 3.79], [0.51, 9.33, 1.59], [7.88, 2.54, 2.21], [1.23, 6.91, 0.92], [9.9, 4.66, 9.25], [10.47, 5.78, 2.61], [8.79, 0.54, 8.37], [8.35, 10.58, 2.97], [5.81, 5.02, 4.76], [8.54, 0.89, 5.69]], "Si": [[1.19, 1.44, 4.04], [2.67, 8.37, 8.18], [0.66, 4.53, 8.42], [9.5, 2.47, 2.49], [6.04, 4.85, 9.4], [8.21, 7.19, 1.83], [3.9, 7.54, 2.43], [10.14, 5.05, 4.03], [7.96, 2.2, 6.4], [4.24, 6.73, 6.36], [3.74, 1.18, 10.56], [4.78, 0.33, 5.96]], "Zr": [[9.38, 10.22, 4.7], [8.36, 7.39, 9.34], [8.67, 2.67, 9.11], [2.29, 1.16, 7.54], [7.12, 8.37, 6.54], [9.24, 9.91, 1.25]]}}, "density": {"method": "The volume that VASP's r²SCAN+rVV10 gave after the learned potential's quench.", "known_error": "It was 4% from the measured density (root mean square) in 45 oxide glasses and dense films.", "g_per_cm3": 6.25}, "thermal_conductivity": {"method": "Calculated by the harmonic theory of Allen and Feldman, in r²SCAN+rVV10 without spin, by our plane-wave PAW DFT code. That relaxed the cell's atoms again at its volume, to 0.003 eV/Å, and found its force constants by perturbation theory, at 500 eV and Γ. They were interpolated to 4×4×4 wavevectors, with the long-ranged forces of the Born charges. A mode's diffusivity sums its couplings to the others by the heat flux, and we gave that sum's delta function a Gaussian's standard deviation of 1.3 meV, which is four spacings of the lower half of the modes. The modes have Bose–Einstein statistics, and the structure is frozen at every temperature. Anharmonicity, the long free paths of sound waves, any electrons' heat and a film's interfaces are left out.", "known_error": "It usually reads low, and it failed its check on films. For about 55 bulk oxide glasses at room temperature, it gave a median 0.8 of the measured value, and 0.65 to 1.1 for eight in ten. About a quarter of those were measured as diffusivities, which we multiplied by our own heat capacities. For 19 oxide and nitride films the median was 0.8 too, but that range was 0.5 to 1.6, and it predicted the changes between one laboratory's films no better than assuming none. In–Zn and In–Ga–Zn oxides read 0.45 to 0.75, and no oxide of Hf or Zr could be checked. Other temperatures are nearly unchecked, and the cold values can be much lower still, as Si₃N₄'s was at 100 K.", "at_300_k_w_per_m_k": 0.692, "along_x_y_and_z_at_300_k_w_per_m_k": [0.657, 0.645, 0.775], "by_temperature_w_per_m_k": {"100 K": 0.344, "150 K": 0.473, "200 K": 0.568, "250 K": 0.639, "300 K": 0.692, "400 K": 0.763, "500 K": 0.805, "600 K": 0.832}}, "dielectric_response": {"method": "Perturbation theory in r²SCAN+rVV10 by our DFT code, on a shifted 2×2×2 mesh, with the ions' part from the harmonic modes at Γ. One soft mode can dominate that part in a cell.", "known_error": "These weren't themselves checked against measurements. In 356 oxide cells both constants were a median 2% above those of a method in VASP, whose static constant erred by about 25% against measured oxides. That one was 1.6 to 1.8 times too high for five of nine films with much La or Zr, and only 0.4 to 0.6 of the four highest measured constants, those of Nb₂O₅, SrTa₂O₆, LaLuO₃ and a bismuth borate.", "electronic_dielectric_constant": 3.67, "static_dielectric_constant": 14.0, "mean_born_charges_e": {"Hf": 4.81, "O": -2.19, "Si": 3.66, "Zr": 4.75}}, "run_times": ["r²SCAN+rVV10 relaxation, perturbation theory with a field and Allen–Feldman sums in our DFT code (99 atoms): 644 s on 16 vCPUs (AMD EPYC)."]}